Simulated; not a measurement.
{"formula": "KSnPS4", "space_group": "P2_1/c", "property": "band gap", "method": {"name": "HSE06, without phonons or spin–orbit coupling, but for the values that name the coupling", "program": "dft", "known_error": "In our tests on 150 semiconductors to which it gave 1 to 4 eV, HSE06 missed the measured gap by 0.3 eV on average, and was up to about 1 eV too narrow in ionic ones."}, "notes": ["HSE06's band edges were sought on its k-mesh, at points where the ground state's bands lie at or near their edges, and where its own levels pointed to a narrower gap. So a place that symmetry doesn't fix is usually taken from those bands, and is only rough.", "The change that spin–orbit coupling makes to the gap is from HSE06 made self-consistent with it.", "Coordinates of k are in the reciprocal axes of the conventional cell."], "caution": "The crystal's structure or ground state is in some doubt; see the notes after the results.", "structure": {"cell": {"a": 6.928, "b": 12.227, "c": 11.417, "beta": 128.96}, "sites": [["K", "4e", 0.1074, 0.1049, 0.3716], ["Sn", "4e", 0.299, 0.6285, 0.6148], ["P", "4e", 0.3437, 0.1621, 0.1336], ["S", "4e", 0.1293, 0.2354, 0.6458], ["S", "4e", 0.127, 0.0833, 0.9276], ["S", "4e", 0.3886, 0.75, 0.8494], ["S", "4e", 0.4911, 0.5466, 0.1963]], "relaxed_in": "r²SCAN", "starting_structure": "a measured one from the Crystallography Open Database"}, "values": {"band_gap_eV": 2.56, "gap_type": "indirect, but nearly direct", "valence_top_at": "near k = (0.14, 0.02, −0.24)", "conduction_bottom_at": "Γ", "least_direct_gap_eV": 2.57, "least_direct_gap_at": "Γ", "band_gap_with_spin_orbit_eV": 2.54, "least_direct_gap_with_spin_orbit_eV": 2.55}, "ground_state": {"method": "r²SCAN", "program": "dft", "energy_above_hull_meV_per_atom": 0, "band_gap_eV": 2.12, "band_gap_with_spin_orbit_eV": 2.1, "magnetic_order": "none"}, "notes_on_the_results": {"notes": ["At their nearest, the two edges' k-points lie 0.14 Å⁻¹ apart.", "The remaining notes are on the crystal's structure and ground state.", "Its volume ends 8% larger than in the measured structure from which it began, which is beyond the usual error."]}, "run_times": {"this_property": ["HSE06 single point with band energies (28 atoms, 12 k-points, bands at 5 k-points): 85 s on 32 vCPUs (AMD EPYC).", "HSE06 single point with band energies (28 atoms, 6 k-points, bands at 1 k-point): 29 s on 16 vCPUs (AMD EPYC).", "HSE06+SOC single point with band energies (28 atoms, 6 k-points, bands at 1 k-point): 2.4 min on 32 vCPUs (AMD EPYC).", "Together these used 2.2 vCPU-hours."]}}